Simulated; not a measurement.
{"formula": "Cs3Cr2SnCl9", "space_group": "C2", "property": "Mössbauer parameters", "of": {"nucleus": "119Sn"}, "method": {"name": "r²SCAN+rVV10", "program": "dft", "known_error": "In our tests its isomer shifts missed 27 measured ones by 0.12 mm/s on average, and its splittings were typically a quarter off, and too large for tin(II)."}, "notes": ["The parameters are for atoms at rest. Velocities are for the γ ray of 23.87 keV. They are calculated without the U, on the structure and in the magnetic order that r²SCAN+U+rVV10 gave. The splitting has the sign of eQVzz, for the excited level's tabulated quadrupole moment Q of −132 mb (Stone, IAEA, INDC(NDS)-0833, 2021).", "The hyperfine field rests on the calculated magnetic order, leaves out its orbital and dipolar parts, and isn't given as a value. At Sb in Pd₂MnSb it was 15% too large (Phys. Rev. C 13, OSTI 7362589).", "The isomer shift is against CaSnO₃ or SnO₂, from the density at the nucleus by a straight line that is fitted to the measured shifts of 27 sites. How well it ranks similar crystals hasn't been tested.", "Spin–orbit coupling is left out, which can move the gradients at and beside Sn. In our tests it moved some heavy elements' by next to nothing, and Bi's in Bi₂Se₃ by over half.", "The gradients are those of the magnetic state, whose order, uneven filling of the orbitals or slight distortion can give a site a gradient or an asymmetry that the structure's symmetry forbids.", "Where the asymmetry is near 1, the signs and Vzz's axis say little.", "The remaining notes are on the crystal's structure and ground state.", "In our tests on five chlorides and bromides, the gap in r²SCAN with a U was up to 1.5 eV too narrow.", "r²SCAN+U+rVV10 can choose the wrong magnetic order, or give one to a crystal that really has none.", "With a U, an order of the d orbitals can distort a crystal far more than it really does."], "caution": "The crystal's structure or ground state is in some doubt; see the notes after the results.", "values": {"sites": {"Sn": {"isomer_shift_mm_per_s": 4.08, "quadrupole_splitting_mm_per_s": -0.63, "Vzz_1e21_V_per_m2": 6.76, "asymmetry": 0.9, "Vzz_axis": "towards a neighbouring Cl", "contact_hyperfine_field_T": null}}}, "structure": {"cell": {"a": 12.617, "b": 7.442, "c": 9.093, "beta": 92.01}, "sites": [["Cs", "2a", 0, 0, 0], ["Cs", "4c", 0.1671, 0.4988, 0.6693], ["Cr", "4c", 0.165, 0.5001, 0.153], ["Sn", "2b", 0, 0.0014, 0.5], ["Cl", "2a", 0, 0.5047, 0], ["Cl", "4c", 0.0818, 0.7538, 0.3355], ["Cl", "4c", 0.0904, 0.2756, 0.3046], ["Cl", "4c", 0.179, 0.0009, 0.6848], ["Cl", "4c", 0.2417, 0.7308, 0.008]], "relaxed_in": "r²SCAN+U+rVV10 (U = 1 eV on Cr)", "starting_structure": "a calculated one from the Alexandria database"}, "ground_state": {"method": "r²SCAN+U+rVV10", "program": "dft", "energy_above_hull_meV_per_atom": 21, "magnetic_order": "ferromagnetic", "kind_of_order_is_decided_in_this_method": false}, "notes_on_the_results": {"notes": ["At Sn the calculation gives a contact hyperfine field of −44.2 T, counted as positive along the crystal's net spin moment.", "By Löwdin's projections, Sn's valence shell holds 1.87 s and 1.39 p electrons, of which the p orbital along the axis of Vzz holds 0.43 electrons, and the two across it 0.48 each on average. These counts move charge from anions to cations, so they compare only between sites with like neighbours, and to about 0.03 electron. In our tests an imbalance of under 0.2 electron followed the gradient poorly. In a few test crystals an s electron was worth about +3.6 mm/s of shift, and a p electron −0.4.", "The remaining notes are on the crystal's structure and ground state.", "The crystal's relaxation began in space group P-3m1 with 15 atoms in the primitive cell, and didn't keep that symmetry.", "The magnetic order is undecided, since the lowest states are too close to rank with confidence.", "The electrons with a U may settle in several states, and this is the lowest that a search found in this cell."]}, "run_times": {"this_property": ["r²SCAN+rVV10 single point, 3 runs (30 atoms, spin-polarised): from 94 s (12 k-points) to 3.7 min (45 k-points) on 16 vCPUs (Intel Xeon), summing to 8.2 min.", "r²SCAN+rVV10 single point with electric field gradients (30 atoms, 45 k-points, spin-polarised): 2.1 min on 16 vCPUs (Intel Xeon).", "Together these used 2.8 vCPU-hours."]}}